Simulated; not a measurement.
{"material": "Au₈Al₃ with Ga on 1 of 12 Al sites", "family": "alloyed compounds of solder joints and wire bonds", "design": {"compound": "Au8Al3", "pad_additive": "none", "pad_percent": 40, "solder_additive": "Ga", "solder_percent": 10}, "formula": "Au32Al11Ga", "started_from": "a structure of the plain compound from a list of calculated crystals, which a learned potential may have relaxed", "space_group_of_that_start": "R-3c", "method": "r²SCAN, at 0 K, with the cell and atoms relaxed and without spin–orbit coupling", "check_against_measurements": {"summary": "For plain compounds the change of volume passed its check against diffraction, where differences between two missed by 1.6 percentage points (root mean square, 106 crystals), or 2.1 for those of Fe and Co (19). So did an additive's effect on it in alloys without Fe or Co, missing by 0.8 in 10 series. The heat was compared with calorimetry on 52 crystals, and on 11 additions, whose effects it missed by 3.7 kJ for each mole of atoms, against a bar of 2.5, and the energy above rivals is unchecked.", "properties": {"change of volume": {"bar": "missed, with an error in an additive's effect of 1.01 percentage points in alloys with Fe or Co, the only ones that missed, against a bar of 1 and 1.7 for predicting no change", "least_change_taken_as_resolved": "2.2 percentage points"}, "heat of reaction": {"bar": "missed, with an error in a change of 11 kJ for each mole of atoms, against a bar of 8 and 27 for predicting no change", "least_change_taken_as_resolved": "11.1 kJ/mol of atoms"}}}, "warnings": "The compound is in the lowest of the ordered structures that were tried, which isn't always the one that is known, and it may form only when hot or under pressure. Most measured compounds of Cu, Ni, Fe and Co give out more heat than is calculated, so a positive heat needn't mean that one doesn't form. The rivals are the elements and a list of binary compounds, calculated in the same way, with no solid solutions or ternary compounds. Phonons aren't tested.", "volume_change_on_forming_from_the_solid_elements_percent": -2.27, "heat_of_formation_kJ_per_mole_of_atoms": -25.0, "energy_above_its_rivals_kJ_per_mole_of_atoms": 0.19, "rivals_lowest_mixture_by_shares_of_the_atoms": {"Au4Al": 0.142, "Au8Al3": 0.813, "AuGa": 0.045}, "largest_move_of_an_atom_on_relaxing_angstrom": 0.03, "largest_strain_of_the_cells_shape_percent": 0.2, "passes_the_test_of_stability": true, "test_of_stability": "On relaxing, no atom moves by over 0.6 Å and the cell's shape strains by at most 12%. The crystal also lies at most 5 kJ for each mole of atoms above its rivals, or, if the compound without additives already lies above its own rivals, at most 5 kJ more than that.", "volume_cubic_angstrom_per_atom": 16.78, "density_g_per_cm3": 15.0, "structure_before_relaxing": {"cell_angstrom": [[3.8893, 2.2455, 14.1797], [-3.8893, 2.2455, 14.1797], [0.0, -4.491, 14.1797]], "symbols": ["Al", "Ga", "Al", "Al", "Al", "Al", "Al", "Al", "Al", "Al", "Al", "Al", "Au", "Au", "Au", "Au", "Au", "Au", "Au", "Au", "Au", "Au", "Au", "Au", "Au", "Au", "Au", "Au", "Au", "Au", "Au", "Au", "Au", "Au", "Au", "Au", "Au", "Au", "Au", "Au", "Au", "Au", "Au", "Au"], "fractional_positions": [[0.5, 0.5, 0.5], [-0.0, 0.0, 0.0], [0.65627, 0.65627, 0.65627], [0.84373, 0.84373, 0.84373], [0.34373, 0.34373, 0.34373], [0.15627, 0.15627, 0.15627], [0.25, 0.56627, 0.93373], [0.93373, 0.25, 0.56627], [0.56627, 0.93373, 0.25], [0.75, 0.43373, 0.06627], [0.06627, 0.75, 0.43373], [0.43373, 0.06627, 0.75], [0.71751, 0.71751, 0.71751], [0.78249, 0.78249, 0.78249], [0.28249, 0.28249, 0.28249], [0.21751, 0.21751, 0.21751], [0.43714, 0.43714, 0.43714], [0.06286, 0.06286, 0.06286], [0.56286, 0.56286, 0.56286], [0.93714, 0.93714, 0.93714], [0.5038, 0.14893, 0.79609], [0.79609, 0.5038, 0.14893], [0.14893, 0.79609, 0.5038], [0.99621, 0.70391, 0.35107], [0.35107, 0.9962, 0.70391], [0.70391, 0.35107, 0.9962], [0.4962, 0.85107, 0.20391], [0.20391, 0.49621, 0.85107], [0.85107, 0.20391, 0.49621], [0.00379, 0.29609, 0.64893], [0.64893, 0.00379, 0.29609], [0.29609, 0.64893, 0.0038], [0.85277, 0.1151, 0.37499], [0.37499, 0.85277, 0.1151], [0.1151, 0.37499, 0.85277], [0.64723, 0.12501, 0.3849], [0.3849, 0.64723, 0.12501], [0.12501, 0.3849, 0.64723], [0.14723, 0.8849, 0.62501], [0.62501, 0.14723, 0.8849], [0.8849, 0.62501, 0.14723], [0.35277, 0.87499, 0.6151], [0.6151, 0.35277, 0.87499], [0.87499, 0.6151, 0.35277]]}, "structure_after_relaxing": {"cell_angstrom": [[3.8856, 2.2434, 14.1171], [-3.8856, 2.2434, 14.1171], [-0.0, -4.4867, 14.1171]], "symbols": ["Al", "Ga", "Al", "Al", "Al", "Al", "Al", "Al", "Al", "Al", "Al", "Al", "Au", "Au", "Au", "Au", "Au", "Au", "Au", "Au", "Au", "Au", "Au", "Au", "Au", "Au", "Au", "Au", "Au", "Au", "Au", "Au", "Au", "Au", "Au", "Au", "Au", "Au", "Au", "Au", "Au", "Au", "Au", "Au"], "fractional_positions": [[0.5, 0.5, 0.5], [-0.0, 0.0, -0.0], [0.6564, 0.6564, 0.6564], [0.84364, 0.84364, 0.84364], [0.3436, 0.3436, 0.3436], [0.15636, 0.15636, 0.15636], [0.24932, 0.56715, 0.93343], [0.93343, 0.24932, 0.56715], [0.56715, 0.93343, 0.24932], [0.75068, 0.43285, 0.06657], [0.06657, 0.75068, 0.43285], [0.43285, 0.06657, 0.75068], [0.71758, 0.71758, 0.71758], [0.7825, 0.7825, 0.7825], [0.28242, 0.28242, 0.28242], [0.2175, 0.2175, 0.2175], [0.43739, 0.43739, 0.43739], [0.06365, 0.06365, 0.06365], [0.56261, 0.56261, 0.56261], [0.93635, 0.93635, 0.93635], [0.50278, 0.1499, 0.79621], [0.79621, 0.50278, 0.1499], [0.1499, 0.79621, 0.50278], [0.99778, 0.70081, 0.35237], [0.35237, 0.99778, 0.70081], [0.70081, 0.35237, 0.99778], [0.49722, 0.8501, 0.20379], [0.20379, 0.49722, 0.8501], [0.8501, 0.20379, 0.49722], [0.00222, 0.29919, 0.64763], [0.64763, 0.00222, 0.29919], [0.29919, 0.64763, 0.00222], [0.85322, 0.11448, 0.37563], [0.37563, 0.85322, 0.11448], [0.11448, 0.37563, 0.85322], [0.64609, 0.12668, 0.38514], [0.38514, 0.64609, 0.12668], [0.12668, 0.38514, 0.64609], [0.14678, 0.88552, 0.62437], [0.62437, 0.14678, 0.88552], [0.88552, 0.62437, 0.14678], [0.35391, 0.87332, 0.61486], [0.61486, 0.35391, 0.87332], [0.87332, 0.61486, 0.35391]]}, "additives_sites": "One ordered arrangement, the lowest that the learned potential PET-MAD found on relaxing candidates. It also gave the starting volume.", "unused_percentage": "Where the design's additive is \"none\", nothing is added, and the percentage beside it has no effect.", "run_times": ["search of arrangements with the learned potential PET-MAD (44 atoms): 18 s on 16 vCPUs (Intel Xeon).", "r²SCAN relaxation of the cell, 2 runs (44 atoms): 264 to 814 s each on 16 vCPUs (Intel Xeon).", "r²SCAN bands in the DFT code (44 atoms): 124 s on 16 vCPUs (Intel Xeon)."]}